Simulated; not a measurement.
{"formula": "Sc5Ag4In", "space_group": "P4/mmm", "property": "surface energy and work function", "of": {"face": "(0 0 1)", "terminations": ["Sc, with Ag at 1.69 Å, Sc at 3.41 Å, Ag at 5.12 Å, Sc at 6.80 Å and In at 8.72 Å beneath it as cut", "Ag, with Sc at 1.72 Å, Ag at 3.44 Å, Sc at 5.12 Å and In at 7.03 Å beneath it as cut"]}, "method": {"name": "r²SCAN on a slab", "program": "dft", "known_error": "In our r²SCAN tests, work functions were 0.2 eV too low on average and up to 0.7 (37 faces of 16 crystals), and five elements' mean surface energies within 21% of measurement; compounds' are untested."}, "notes": ["The surface stress is rough: in our test on one face of a metal, it went from 0.8 to 1.9 N/m with the mesh and the thickness.", "The cut breaks 34.1 Sc–Ag (2.95 Å), 8.5 Ag–Ag (3.37 Å) and 8.5 Sc–Sc (3.41 Å) bonds per nm², for the two new faces together.", "The slab's two sides differ, so its energy and stress are their means, and any pair of numbers is in the order of the terminations.", "The slab is bare and stoichiometric. A learned potential (PET-OMat) chose its cut and starting positions, from which r²SCAN relaxed it, with its middle held. A reconstruction may have been missed, and no other thickness was tried."], "structure": {"cell": {"a": 3.423, "c": 17.44}, "sites": [["Sc", "1a", 0, 0, 0], ["Sc", "2g", 0, 0, 0.1956], ["Sc", "2g", 0, 0, 0.3901], ["Ag", "2h", 0.5, 0.5, 0.0967], ["Ag", "2h", 0.5, 0.5, 0.2939], ["In", "1d", 0.5, 0.5, 0.5]], "relaxed_in": "r²SCAN", "starting_structure": "a calculated one from the Alexandria database", "slab": {"atoms": 10, "thickness_A": 17.4, "surface_cell": {"a": 3.42, "b": 3.42, "gamma": 90.0}}}, "values": {"mean_surface_energy_J_per_m2": 1.41, "work_function_eV": [3.3, 4.04], "mean_tensile_surface_stress_averaged_over_directions_N_per_m": 0.8, "outer_atoms_move_out_from_slab_middle_A": [{"Sc": -0.11}, {"Ag": -0.11}]}, "ground_state": {"method": "r²SCAN", "program": "dft", "energy_above_hull_meV_per_atom": 13, "magnetic_order": "none"}, "notes_on_the_results": {"notes": ["Another cut of this face gives 1.42 J/m², as the mean of its two sides."]}, "run_times": {"this_property": ["The learned potential PET-OMat, first guess at the structure, which DFT may not use (10 atoms): 8 s on 4 vCPUs (Intel Xeon).", "The learned potential PET-OMat, screening and relaxations of candidate slabs, 3 runs (at most 112 atoms): from 24 s (1 face) to 2.1 min (15 faces) on 16 vCPUs, summing to 3.0 min.", "r²SCAN relaxation in a fixed cell, 5 runs (cell with vacuum): from 10 s (10 atoms, 121 k-points, 4 steps) to 74 s (30 atoms, 33 k-points, 5 steps) on 16 vCPUs (Intel Xeon), summing to 3.5 min.", "r²SCAN single point, 6 runs: from 15 s (10 atoms, 1,024 k-points) to 2.2 min (50 atoms, 48 k-points, cell with vacuum) on 16 vCPUs (Intel Xeon), summing to 7.3 min.", "r²SCAN single point, 2 runs (10 atoms, 256 k-points, cell with vacuum): 31 to 80 s each on 4 vCPUs (Intel Xeon).", "Together these used 3.8 vCPU-hours.", "These runs were for 5 cuts of its faces together."]}}